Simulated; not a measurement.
{"formula": "FeSe4O10", "space_group": "Pnc2", "property": "relaxed structure and formation energy", "method": {"name": "r²SCAN+U (U = 2.5 eV on Fe)", "program": "dft", "known_error": "On oxides and halides with a U in our tests, it missed measured formation enthalpies by 0.03 eV per atom and volumes by 1% on average. Its competing phases and elements may have used any of our builds. Put on one zero, their energies agreed within 0.13 meV per atom in nine of ten, but about one magnetic run in fifty ended in another state."}, "notes": ["A learned potential took the relaxation's first steps, and DFT finished it. No distortion of lower symmetry was looked for, except any that an order of spins or orbitals brings, so the crystal may be unstable against one.", "The hull is built from a list of measured and predicted phases of these elements, in the same method. Most of those were relaxed by a learned potential and then loosely by DFT, which in a few left the potential's cell as it was.", "The energies of the metals with a U, and of O₂, F₂ and Cl₂, each have a shift that is fitted to measured formation enthalpies.", "A label such as Se1 counts that element's sites, in the structure's order.", "The formation energy is relative to Fe's fitted energy, trigonal Se and O₂'s fitted energy.", "Its gap is called direct or indirect in the zone of the magnetic cell, which is twice as large as the crystal's primitive cell and folds its bands.", "In our tests on oxides, the gap in r²SCAN with a U missed measured ones by 0.5 eV on average, and was about as often too wide as too narrow.", "r²SCAN+U can choose the wrong magnetic order, or give one to a crystal that really has none."], "caution": "Some of these results are doubtful; see the notes after them.", "values": {"formation_energy_eV_per_atom": -0.869, "energy_above_hull_meV_per_atom": 98, "band_gap_eV": 0.21, "gap_is_direct": false, "least_direct_gap_eV": 0.24, "density_g_per_cm3": 4.18, "volume_Å3_per_atom": 14.07, "magnetic_order": "antiferromagnetic", "kind_of_order_is_decided_in_this_method": true, "net_moment_μB_per_formula_unit": 0.0, "dimensions_of_bonding": 3, "is_polar": true, "nearest_neighbours_Å": {"Se–O": 1.66, "Fe–O": 1.98}, "neighbours": {"Fe": "6 O (2 at 1.98, 2 at 2.00 and 2 at 2.06 Å) [FeO₆ octahedron, angles 83 to 96°]", "Se1": "4 O (3 at 1.66 to 1.85 and 1 at 2.31 Å) [SeO₃ trigonal pyramid]", "Se2": "3 O (1 at 1.66, 1 at 1.67 and 1 at 1.85 Å)", "O1 and O2": "2 Se at 1.85 Å (122 to 131° apart)", "O3, O4 and O5": "1 Se at 1.66 to 1.68 Å and 1 Fe at 1.98 to 2.06 Å (Se–O–Fe 121 to 148°)", "O6": "2 Se at 1.66 and 2.31 Å (140° apart)"}, "lowest_mixture_of_other_formulas": [{"formula": "Fe2Se6O15", "space_group": "P2_1/c", "share_of_atoms": 0.511, "formation_energy_eV_per_atom": -1.042, "structure_is_from": "the Materials Project"}, {"formula": "SeO2", "space_group": "P4_2/mbc", "share_of_atoms": 0.3, "formation_energy_eV_per_atom": -0.803, "structure_is_from": "the Materials Project"}, {"formula": "Fe2(SeO4)3", "space_group": "P2_1/c", "share_of_atoms": 0.189, "formation_energy_eV_per_atom": -1.024, "structure_is_from": "the Materials Project"}], "energy_above_that_mixture_meV_per_atom": 98}, "structure": {"cell": {"a": 5.878, "b": 6.921, "c": 10.375}, "sites": [["Fe", "2a", 0, 0, 0], ["Se", "4c", 0.2256, 0.1481, 0.2945], ["Se", "4c", 0.2822, 0.6427, 0.1142], ["O", "2a", 0, 0, 0.3688], ["O", "2b", 0.5, 0, 0.5281], ["O", "4c", 0.1226, 0.1762, 0.1446], ["O", "4c", 0.1642, 0.142, 0.8626], ["O", "4c", 0.2669, 0.6779, 0.5062], ["O", "4c", 0.4196, 0.7357, 0.2394]], "relaxed_in": "r²SCAN+U (U = 2.5 eV on Fe)", "before_relaxation": {"source": "a calculated one from the Materials Project", "space_group": "Pnc2", "cell": {"a": 6.086, "b": 7.002, "c": 10.547}, "sites": [["Fe", "2a", 0, 0, 0], ["Se", "4c", 0.2178, 0.1495, 0.2916], ["Se", "4c", 0.2886, 0.6459, 0.1086], ["O", "2a", 0, 0, 0.368], ["O", "2b", 0.5, 0, 0.52], ["O", "4c", 0.1091, 0.1809, 0.1431], ["O", "4c", 0.1642, 0.1407, 0.8627], ["O", "4c", 0.2638, 0.6755, 0.4997], ["O", "4c", 0.4267, 0.7416, 0.2313]]}}, "notes_on_the_results": {"notes": ["Through its 6 O, Fe shares corners with 6 Se. Through its 4 O, Se1 shares corners with 2 Fe and 2 Se (Se–O–Se 131 to 140°). Through its 3 O, Se2 shares corners with 1 Fe and 2 Se (Se–O–Se 122 to 140°).", "No other structure of this formula was found to lie lower.", "Occupations of the d shells' natural orbitals, out of 1 for each spin, with U = 2.5 eV on Fe: Fe, majority 0.99 × 3, 0.98 × 2 and minority 0.24, 0.21, 0.11, 0.10, 0.09.", "The electrons with a U may settle in several states, and this is the lowest that a search found in this cell."]}, "run_times": {"relaxation_and_ground_state": ["The learned potential PET-OMat, first guess at the structure, which DFT may not use (30 atoms): 12 s on 4 vCPUs (AMD EPYC).", "r²SCAN+U single point, 4 runs (30 atoms): from 34 s (48 k-points, light settings) to 51 s (24 k-points, spin-polarised) on 4 vCPUs (AMD EPYC), summing to 2.9 min.", "r²SCAN+U single point, 14 runs (spin-polarised): from 13 s (60 atoms, 8 k-points, light settings) to 63 s (30 atoms, 224 k-points) on 16 vCPUs (AMD EPYC), summing to 7.5 min.", "r²SCAN+U search for the lowest filling of the orbitals, 2 runs (spin-polarised, light settings): 68 s (60 atoms, 4 k-points) and 98 s (30 atoms, 8 k-points) on 4 vCPUs (AMD EPYC).", "r²SCAN+U relaxation, 2 runs (spin-polarised, 8 steps): 1.7 min (30 atoms, 90 k-points) and 1.8 min (60 atoms, 24 k-points) on 16 vCPUs (AMD EPYC).", "r²SCAN+U single point with band energies, 4 runs (60 atoms, 54 k-points, spin-polarised): from 81 s (bands at 22 k-points) to 3.5 min (bands at 55 k-points) on 16 vCPUs (AMD EPYC), summing to 7.6 min.", "Together these used 5.3 vCPU-hours."]}}